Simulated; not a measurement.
{"formula": "La(CN2)Cl", "space_group": "P2_1/m", "property": "point defect", "of": {"defect": "Zr on La's site"}, "method": {"name": "r²SCAN supercell at one k-point, searched from several starting structures in PBEsol, corrected for its size, and set against HSE06's band edges", "program": "VASP 6.6.1, with our DFT code for the band edges and the permittivity, and pydefect 0.10.1 for the correction"}, "notes": ["Charges from +1 to −3 were calculated, in a supercell of 60 atoms whose images lie 9.7 Å apart. There, at one mean-value k-point, away from Γ, VASP relaxed 22 defect structures with PBEsol, and then, with r²SCAN, the best at each charge that the defect held. A relaxation stops, often at its first step in the second functional, once it is predicted to gain under 4 meV more in the first or 8 meV in the second, and that gain is counted. One that runs out of steps may have up to 50 meV left. The size correction (after Kumagai and Oba) uses a static permittivity of 11.7 to 17.7 by axis.", "The remaining notes are on the crystal's structure and ground state.", "The gap in r²SCAN is typically 20 to 30% too narrow, by our tests."], "caution": "Some of these results are doubtful; see the notes after them.", "structure": {"cell": {"a": 5.338, "b": 4.035, "c": 7.589, "beta": 100.43}, "sites": [["La", "2e", 0.1781, 0.25, 0.236], ["C", "2e", 0.3466, 0.25, 0.8588], ["N", "2e", 0.1225, 0.25, 0.881], ["N", "2e", 0.5676, 0.25, 0.841], ["Cl", "2e", 0.7445, 0.25, 0.4567]], "relaxed_in": "r²SCAN", "starting_structure": "a measured one from the Crystallography Open Database"}, "values": {"host_band_gap_eV": 4.66, "stable_charges": [1, 0, -1, -3], "transition_levels": [{"charges": "+1/0", "above_valence_band_eV": 3.27, "below_conduction_band_eV": 1.4}, {"charges": "0/-1", "above_valence_band_eV": 3.49, "below_conduction_band_eV": 1.17}, {"charges": "-1/-3", "above_valence_band_eV": 3.88, "below_conduction_band_eV": 0.78}], "formation_energy_with_fermi_level_at_valence_band_top_eV": {"+1": 0.44, "0": 3.71, "-1": 7.2, "-2": 11.62, "-3": 14.96}, "formation_energy_with_fermi_level_in_mid_gap_eV": 2.77, "growth_for_these_energies": {"chemical_potentials_from_elements_at_0_K_eV": {"Zr": -3.3, "La": -3.12}, "in_equilibrium_with": ["elemental C", "solid La₂NCl₃ from the Materials Project", "solid LaZr₄N₆ from Alexandria", "solid La₂(CN₂)NCl from the Materials Project"]}, "unpaired_electrons": {"+1": 0, "0": 1, "-1": 0, "-3": 0}, "capture_of_a_carrier": {"charge_before": 0, "captures": "hole", "zero_phonon_line_eV": 3.27, "relaxation_energy_eV": 0.78, "mean_phonon_energy_meV": 81, "huang_rhys_factor": 9.7, "classical_barrier_to_nonradiative_capture_eV": 1.98, "emission_peak_if_radiative_eV": 2.49, "emission_width_at_300_K_eV": 0.62}}, "ground_state": {"method": "r²SCAN", "program": "our DFT code", "energy_above_hull_meV_per_atom": 0, "magnetic_order": "none"}, "notes_on_the_results": {"notes": ["Aligned by the mean electrostatic potential, HSE06's valence-band top lies 0.47 eV below r²SCAN's, and its conduction-band bottom 0.47 eV above r²SCAN's, whose gap is 3.72 eV with the supercell's settings. Unless it is said below, a deep level stays put while those edges move, so its depth changes by that edge's shift.", "The level (−1/−3) takes more than one electron at once (negative U), and there the charge −2 lies 0.54 eV higher.", "At a charge of +1, it has 5 N at 2.20 to 2.24 Å and 1 Cl at 3.27 Å, where La had 5 N at 2.56 to 2.66 Å and 4 Cl at 3.05 to 3.18 Å (of which 3 Cl are now 3.31 to 3.71 Å away), and lies 0.4 Å off the site. At a charge of 0, with one unpaired electron and 84% of the atoms' spin on one Zr, it has 5 N at 2.24 to 2.36 Å and 1 C at 2.72 Å, where La had 5 N at 2.56 to 2.66 Å and 4 Cl at 3.05 to 3.18 Å (of which 4 Cl are now 3.36 to 3.55 Å away), and lies 0.5 Å off the site. At a charge of −1, it has 5 N at 2.13 to 2.39 Å and 1 C at 2.15 Å, where La had 5 N at 2.56 to 2.66 Å and 4 Cl at 3.05 to 3.18 Å (of which 4 Cl are now 3.59 to 3.72 Å away), and lies 0.8 Å off the site. At a charge of −3, it has 5 N at 1.87 to 2.76 Å and 2 Cl at 3.00 to 3.36 Å, where La had 5 N at 2.56 to 2.66 Å and 4 Cl at 3.05 to 3.18 Å (of which 2 Cl are now 3.35 to 3.54 Å away), and lies 0.4 Å off the site, and 2 C atoms have moved 0.8 to 1.0 Å off their sites.", "By these energies the crystal can't form from Cl₂ and N₂ at 1000 K and 1 bar (−1.20 eV for Cl and −1.03 eV for N), so the growth that needs the least of those gases is taken, whether or not it is the best.", "At a charge of 0 the defect can capture a hole from the valence-band top, which frees 3.27 eV. The atoms then move, by 2.7 amu^½ Å in mass-weighted distance, and give 0.78 eV to phonons, so the emission peaks at 2.49 eV. Of that relaxation, 0.31 eV is the correction for the cell's size, mostly for the ions' polarisation beyond it. The motion and its forces are only those within the cell. By the forces that set off that motion, the phonons' mean energy is 81 meV, and so the Huang–Rhys factor is 9.7. That makes the band 0.59 eV wide at half its height in the cold, and 0.62 eV at 300 K. The two states' parabolas cross 2.0 eV up, which is the classical barrier to capture without light. Any error in HSE06's gap passes into these energies. Stiff modes rule the phonons' mean energy, so the Huang–Rhys factor is a lower bound. The hole is taken from its band's edge, though by this method it first traps itself in this crystal, by 0.41 eV, which would lower the zero-phonon line by as much. In our tests in GaN, this method's emission peaks were 0.15 to 0.9 eV too low.", "Where Zr has a partly filled d or f shell, its levels are less sure, since r²SCAN misplaces such a shell. Much of the conduction-band bottom lies on La, whose 4f levels r²SCAN misplaces, so the defect's levels are less sure than usual.", "The charge 0 is stable by only 0.11 eV, which is within this method's error, so it may not be stable at all. Only the nearest neighbours are listed, so longer bonds may be left out. HSE06 often makes so wide a gap too narrow, by a few tenths of an eV or, in the widest, by over 2 eV, so levels may lie further from one edge or both than is given, and one just inside the true gap may be missed. The edges' error also passes into the formation energies of charged states, and of those with a shallow or localised carrier."], "on_the_method": {"known_error": "Twenty donors' levels were 0.15 eV from measured ones on average, but the seven deeper than 0.1 eV were 0.4 off and the worst 1.4; formation energies were 0.5 eV off for Schottky and Frenkel pairs, nearly all in halides, and a like calculation of neutral oxygen vacancies was 0.8 eV off."}}, "run_times": {"this_property": ["Our DFT code, r²SCAN single point (10 atoms, 60 k-points): 7 s on 4 vCPUs (Intel Xeon 6975P-C).", "Our DFT code, HSE06 single point with band energies (10 atoms, 36 k-points, bands at 3 k-points): 48 s on 16 vCPUs (Intel Xeon).", "Our DFT code, r²SCAN single point with band energies (10 atoms, 120 k-points, bands at 4 k-points): 4 s on 4 vCPUs (AMD EPYC).", "Our DFT code, r²SCAN DFPT Γ-point phonons, permittivity and Born charges with their ground state (10 atoms, 60 k-points, further k-points of its own for the field's response): 21 s on 16 vCPUs (AMD EPYC).", "pydefect, finite-size charge corrections, 25 runs: 1 to 4 s each on 4 vCPUs, summing to 65 s.", "Its runs, timed or not, include those on the perfect crystal, and any on an element, but not those behind its hull of competing phases."]}}